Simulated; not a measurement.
{"formula": "Y2Co2Sn", "space_group": "Cmmm", "property": "magnetic moments under pressure", "method": {"name": "r²SCAN, from cells of slightly less and more volume with the shape and atoms relaxed, at 0 K", "program": "dft", "known_error": "In our tests of r²SCAN on three strongly magnetic metals, the net moment's fall with pressure was within 12% of the measured one in two of them, but three times too small in YFe₂, and in 29 crystals whose d ln m/d ln V was 1 or more, another meta-GGA found no magnetic order in half, and typically differed by a factor of two in the rest."}, "notes": ["The values leave out spin–orbit coupling.", "The remaining notes are on the crystal's structure and ground state.", "r²SCAN puts the magnetic metals Cr, Fe and Co too low in energy beside many of their compounds, so one that has been made can seem unstable, most of all where that element is among its competing phases.", "r²SCAN can give a metal moments that are too large, or that the real one lacks, and can choose the wrong order."], "values": {"log_moment_slope_with_log_volume": 0.88, "hydrostatic_bulk_modulus_GPa": 81.0}, "structure": {"cell": {"a": 3.807, "b": 13.777, "c": 3.987}, "sites": [["Y", "4i", 0, 0.135, 0], ["Co", "4j", 0, 0.2928, 0.5], ["Sn", "2c", 0.5, 0, 0.5]], "relaxed_in": "r²SCAN", "starting_structure": "a calculated one from the Alexandria database"}, "ground_state": {"method": "r²SCAN", "program": "dft", "energy_above_hull_meV_per_atom": 87, "magnetic_order": "antiferromagnetic"}, "notes_on_the_results": {"notes": ["With 2% less and more volume (steps of 0.02 in ln V), and the shape and atoms relaxed, in the same magnetic order, the pressure changes by +1.69 and −1.55 GPa, which is a bulk modulus of 81.0 GPa. Each 1% of volume changes a by 0.31%, b by 0.34% and c by 0.35%.", "The integral of the spin density's size, which is 0.84 μB per atom, changes by −1.78% when squeezed and by +1.72% when stretched, so d ln m/d ln V is 0.88."]}, "run_times": {"this_property": ["r²SCAN relaxation in a fixed cell, 8 runs (10 atoms, 540 k-points, spin-polarised): from 19 s (1 step) to 1.7 min (4 steps) on 16 vCPUs, summing to 6.7 min."]}}